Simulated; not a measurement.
{"formula": "Au6InSn", "space_group": "P4/mmm", "property": "Mössbauer parameters", "of": {"nucleus": "119Sn"}, "method": {"name": "r²SCAN", "program": "dft", "known_error": "In our tests its isomer shifts missed 27 measured ones by 0.12 mm/s on average, and its splittings were typically a quarter off, and too large for tin(II)."}, "notes": ["The parameters are for atoms at rest. Velocities are for the γ ray of 23.87 keV. The splitting has the sign of eQVzz, for the excited level's tabulated quadrupole moment Q of −132 mb (Stone, IAEA, INDC(NDS)-0833, 2021).", "The isomer shift is against CaSnO₃ or SnO₂, from the density at the nucleus by a straight line that is fitted to the measured shifts of 27 sites. How well it ranks similar crystals hasn't been tested.", "Spin–orbit coupling is left out, which can move the gradients at and beside Au, In and Sn. In our tests it moved some heavy elements' by next to nothing, and Bi's in Bi₂Se₃ by over half."], "caution": "The crystal's structure or ground state is in some doubt; see the notes after the results.", "values": {"sites": {"Sn": {"isomer_shift_mm_per_s": 2.2, "quadrupole_splitting_mm_per_s": -0.14, "Vzz_1e21_V_per_m2": 1.72, "asymmetry": 0, "Vzz_axis": "along c"}}}, "structure": {"cell": {"a": 4.198, "c": 8.488}, "sites": [["Au", "1a", 0, 0, 0], ["Au", "1b", 0, 0, 0.5], ["Au", "4i", 0, 0.5, 0.2457], ["In", "1c", 0.5, 0.5, 0], ["Sn", "1d", 0.5, 0.5, 0.5]], "relaxed_in": "r²SCAN", "starting_structure": "a calculated one from the Alexandria database"}, "ground_state": {"method": "r²SCAN", "program": "dft", "energy_above_hull_meV_per_atom": 69, "magnetic_order": "none"}, "notes_on_the_results": {"notes": ["At Sn, a coarser mesh of k-points changes the quadrupole splitting by 0.01 mm/s.", "By Löwdin's projections, Sn's valence shell holds 1.69 s and 2.93 p electrons, of which the p orbital along the axis of Vzz holds 0.97 electrons, and the two across it 0.98 each on average. These counts move charge from anions to cations, so they compare only between sites with like neighbours, and to about 0.03 electron. In our tests an imbalance of under 0.2 electron followed the gradient poorly. In a few test crystals an s electron was worth about +3.6 mm/s of shift, and a p electron −0.4.", "The remaining notes are on the crystal's structure and ground state.", "Another structure of this formula, one from Alexandria in space group I4/mmm, lies 31 meV per atom below the crystal."]}, "run_times": {"this_property": ["r²SCAN single point with electric field gradients (8 atoms, 2,700 k-points): 8 s on 16 vCPUs (AMD EPYC).", "r²SCAN single point with electric field gradients (8 atoms, 1,210 k-points): 58 s on 4 vCPUs (Intel Xeon).", "r²SCAN single point (8 atoms, 576 k-points): 62 s on 4 vCPUs (Intel Xeon).", "Together these used 10 vCPU-minutes."]}}